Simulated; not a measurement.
{"material": "Co(0001) on LaScO₃(010) (orthorhombic perovskite structure)", "family": "metal films on oxides and halides", "design": {"metal": "Co(0001)", "substrate": "LaScO3(010)"}, "interface": "Co(0001) on LaScO₃(010) (orthorhombic perovskite structure)", "metal_structure": "hcp", "model": "A clean film on a clean face, at 0 K. It is strained to a common cell with at least six of its atoms to a layer, and never to a smaller one or a multiple of that, even where the two lattices match, so it usually meets the face at many different sites. The work of adhesion is the work to part them, or twice the metal's surface energy if that is less. The contact angle follows from it by the Young–Dupré equation.", "method": "r²SCAN+rVV10 with PAW, in the DFT code. The learned potential PET-MAD searched for the face's reconstruction and the film's placing, and DFT relaxed the lowest that it found, with the ceramic's lower half held and the film's outer layers rigid. There is no dipole correction. The film was laid on two reconstructions. The first is from a search of the face's smallest cell, and the second is the lowest that fits this cell from further searches, of larger cells too. The work is counted from the more stable interface, which is the second, to the lower of the two bare slabs and of the two free films. The structures, the distances and the work before the sides relax are that interface's. The ceramic's surface energy is that of the lowest reconstruction that PET-MAD found in short searches of the face's smallest cell and of larger ones, by r²SCAN+rVV10, with its own PAW datasets and a smooth cutoff centred on 540 eV. It was relaxed on the slab's top, and the underside's share was taken off, so that the value is for a slab with it on both faces. A longer search might lower it. The metal's surface energy is for the film's own strain, by r²SCAN+rVV10, with its own PAW datasets and a smooth cutoff centred on 510 eV. The crystal was strained in the plane as the film is, and its planes' spacing was relaxed. A slab of eight such planes, with one cell in the plane and so no room to reconstruct, was relaxed along its normal, and counted from that crystal. Left free, its planes had moved sideways by under 0.5 Å. With no strain that method gives 2.50 J/m², against 2.55 at 450 eV in the DFT code. Each material's crystal and the ceramic's surface energy were calculated once beforehand, and aren't among this design's timed runs. The crystals are from the DFT code.", "check_against_measurements": {"summary": "The work of adhesion was compared with published wetting, mostly read at second hand (Harding 1970, Ogino 1973, Li 1992, Gladkikh 2015, and others). Nearly all is of liquid drops, whose works were divided by 0.78, the median ratio of the liquids' measured tensions to the calculated surface energies. On 46 pairs, changes were 0.73 J/m² off, against 0.84 for predicting none, but changes of substrate alone were no better than predicting none, and Fe, Co and Ni on silica came out about 1 J/m² too low. So the least change is supported only for a change of metal. A single contact angle, fitted to all pairs, does better, at 0.60. Pairs that reacted in the laboratory were left out, though some are allowed here, such as Ti on MgO. The angle was not scored, and the height and the barrier are unchecked. Three pairs that were found later, on Y₂O₃ and BaTiO₃, were missed by 0.4 to 0.6 J/m², and leave those figures nearly as they are. Only 16 of the listed crystals were compared, so the rest are unchecked, as are films of Sb, Bi and compounds.", "properties": {"work of adhesion": {"bar": "missed, with an error in a change of 0.73 J/m² where at most 0.45 was allowed, and 73% of signs right where 80% were needed", "least_change_taken_as_resolved": "0.8 J/m²"}}, "failed": {"a work of adhesion's change between two substrates": "an error in a change of 0.68 J/m², against a bar of 0.45 and 0.60 for predicting no change"}}, "warnings": ["This face is polar, so half of its outermost plane was moved to the slab's other side. A real one may be compensated otherwise.", "The pair was screened for reactions by a potential with no spin, which can miss this metal's."], "caution": "Some of these results are doubtful; see the notes after them.", "work_of_adhesion_J_per_m2": 1.23, "work_to_part_J_per_m2": 1.23, "work_to_part_before_sides_relax_J_per_m2": 1.88, "work_to_part_by_PET_MAD_J_per_m2": 1.16, "given_back_as_sides_relax_J_per_m2": {"film": 0.27, "ceramic": 0.38}, "contact_angle_degrees": 121, "metal_surface_energy_J_per_m2": 2.57, "ceramic_surface_energy_mean_of_both_faces_J_per_m2": 1.75, "first_layer_above_highest_ceramic_atom_angstrom": 1.55, "first_layer_to_nearest_ceramic_atom": {"Co–Sc": {"least_angstrom": 2.54, "mean_angstrom": 3.51, "film_atoms": 20, "film_atoms_near_the_least": 9, "near_means_within_angstrom": 0.35}, "Co–O": {"least_angstrom": 1.92, "mean_angstrom": 2.9, "film_atoms": 20, "film_atoms_near_the_least": 7, "near_means_within_angstrom": 0.35}, "Co–La": {"least_angstrom": 3.77, "mean_angstrom": 4.32, "film_atoms": 20, "film_atoms_near_the_least": 7, "near_means_within_angstrom": 0.35}}, "in_the_top_angstrom_of_a_cell_of_the_bare_face": "6 O and 3 Sc, over the 3 cells that the film spans, for the reconstruction under the film", "area_angstrom2": 98.2, "film_principal_strains": [-0.0131, -0.0547], "angle_as_laid_between_film_shortest_in_plane_bond_and_face_shortest_repeat_degrees": 14.3, "k_mesh": [3, 2, 1], "electron_barrier_with_HSE06_edges_eV": 2.9, "ceramic_HSE06_gap_on_its_mesh_eV": 5.86, "barrier_range_over_the_middle_atoms_eV": 0.39, "barrier_definition": "The bulk's HSE06 conduction edge, lined up on the electrostatic potential at the slab's middle atoms, less the slab's r²SCAN+rVV10 Fermi level. The range is the span of those atoms' line-ups. That span is between single sites of a thin, relaxed slab, and isn't the mean's error. In 173 test designs the innermost atoms alone moved the mean by at most about 0.25 eV.", "crystals": ["LaScO₃ is indexed in Pnma, with a = 5.776 Å, b = 8.071 Å, c = 5.665 Å, as DFT relaxed it. It started from the Crystallography Open Database's entry 1532823, which PET-MAD relaxed first."], "structure_relaxed_by_PET_MAD": {"cell_angstrom": [[5.665, 5.776, 0.0], [-11.329, 5.776, 0.0], [0.0, 0.0, 34.905]], "elements": ["Sc", "Sc", "Sc", "O", "O", "O", "O", "O", "O", "La", "La", "La", "La", "La", "La", "O", "O", "O", "O", "O", "O", "O", "O", "O", "O", "O", "O", "Sc", "Sc", "Sc", "Sc", "Sc", "Sc", "O", "O", "O", "O", "O", "O", "La", "La", "La", "La", "La", "La", "O", "O", "O", "O", "O", "O", "O", "O", "O", "O", "O", "O", "Sc", "Sc", "Sc", "Sc", "Sc", "Sc", "O", "O", "O", "O", "O", "O", "La", "La", "La", "La", "La", "La", "O", "O", "O", "O", "O", "O", "O", "O", "O", "O", "O", "O", "Sc", "Sc", "Sc", "Sc", "Sc", "Sc", "O", "O", "O", "O", "O", "O", "La", "La", "La", "La", "La", "La", "O", "O", "O", "O", "O", "O", "O", "O", "O", "O", "O", "O", "Sc", "Sc", "Sc", "Co", "Co", "Co", "Co", "Co", "Co", "Co", "Co", "Co", "Co", "Co", "Co", "Co", "Co", "Co", "Co", "Co", "Co", "Co", "Co", "Co", "Co", "Co", "Co", "Co", "Co", "Co", "Co", "Co", "Co", "Co", "Co", "Co", "Co", "Co", "Co", "Co", "Co", "Co", "Co", "Co", "Co", "Co", "Co", "Co", "Co", "Co", "Co", "Co", "Co", "Co", "Co", "Co", "Co", "Co", "Co", "Co", "Co", "Co", "Co", "Co", "Co", "Co", "Co", "Co", "Co", "Co", "Co", "Co", "Co", "Co", "Co", "Co", "Co", "Co", "Co", "Co", "Co", "Co", "Co"], "positions_angstrom": [[-2.924, 8.755, 5.5], [2.74, 2.979, 5.5], [-2.924, 2.979, 5.5], [-4.271, 7.543, 5.837], [1.393, 1.767, 5.837], [1.393, 7.543, 5.837], [-3.883, 10.283, 5.894], [1.782, 4.508, 5.894], [-3.883, 4.508, 5.894], [-2.969, 6.034, 7.429], [-8.633, 6.034, 7.429], [2.696, 6.034, 7.429], [-5.485, 9.017, 7.424], [0.179, 3.242, 7.424], [-5.485, 3.242, 7.424], [-2.118, 8.45, 7.278], [-7.783, 8.45, 7.278], [-2.118, 2.675, 7.278], [-6.37, 5.476, 7.501], [4.959, 5.476, 7.501], [-0.705, 5.476, 7.501], [-4.006, 10.343, 9.017], [1.659, 4.567, 9.017], [-4.006, 4.567, 9.017], [-4.473, 7.485, 8.992], [1.191, 1.709, 8.992], [1.191, 7.485, 8.992], [-2.798, 8.665, 9.463], [-8.462, 8.665, 9.463], [-2.798, 2.889, 9.463], [-5.719, 5.791, 9.402], [5.61, 5.791, 9.402], [-0.055, 5.791, 9.402], [-1.674, 6.984, 9.883], [-7.339, 6.984, 9.883], [-1.674, 1.208, 9.883], [-6.839, 4.072, 9.923], [-6.839, 9.847, 9.923], [-1.174, 4.072, 9.923], [-8.449, 5.53, 11.47], [2.88, 5.53, 11.47], [-2.785, 5.53, 11.47], [-0.055, 8.411, 11.471], [-5.719, 8.411, 11.471], [-0.055, 2.636, 11.471], [-3.376, 8.834, 11.447], [2.289, 3.058, 11.447], [-3.376, 3.058, 11.447], [-5.114, 5.961, 11.461], [-10.779, 5.961, 11.461], [0.55, 5.961, 11.461], [-6.822, 4.068, 13.063], [-6.822, 9.844, 13.063], [-1.158, 4.068, 13.063], [-1.675, 6.956, 13.063], [-7.339, 6.956, 13.063], [-1.675, 1.18, 13.063], [-5.665, 5.776, 13.481], [0.0, 0.0, 13.481], [0.0, 5.776, 13.481], [-2.832, 8.664, 13.481], [2.832, 2.888, 13.481], [-2.832, 2.888, 13.481], [-4.494, 7.466, 13.921], [1.166, 1.696, 13.914], [1.145, 7.49, 13.893], [-3.988, 10.347, 13.906], [1.665, 4.584, 13.919], [-3.981, 4.606, 13.86], [-2.947, 6.005, 15.484], [-8.527, 6.014, 15.5], [2.801, 6.037, 15.538], [-5.551, 8.917, 15.504], [0.015, 3.174, 15.476], [-5.597, 3.109, 15.511], [-2.27, 8.434, 15.568], [-7.873, 8.453, 15.477], [-2.38, 2.692, 15.505], [-6.244, 5.525, 15.513], [5.136, 5.555, 15.5], [-0.55, 5.694, 15.529], [-3.939, 10.376, 17.102], [1.717, 4.606, 17.084], [-4.109, 4.528, 16.958], [-4.482, 7.403, 17.043], [1.124, 1.783, 17.085], [1.037, 7.545, 17.42], [-2.886, 8.592, 17.616], [-8.416, 8.645, 17.466], [-2.863, 2.992, 17.571], [-5.667, 5.782, 17.576], [0.035, 0.018, 17.487], [-0.088, 5.773, 17.554], [-1.701, 6.931, 18.302], [-7.423, 6.869, 17.894], [-1.762, 1.098, 17.787], [-6.887, 4.064, 18.149], [-6.719, 9.827, 17.974], [-1.049, 3.934, 17.65], [-8.401, 5.394, 19.561], [2.968, 5.445, 19.452], [-3.074, 6.077, 20.249], [-0.002, 8.426, 19.584], [-5.915, 8.43, 19.763], [0.213, 2.848, 19.257], [-3.606, 8.84, 19.576], [2.493, 3.062, 19.47], [-3.455, 3.513, 19.556], [-5.356, 6.123, 19.633], [-10.556, 6.071, 19.455], [-1.23, 7.203, 21.316], [1.49, 7.223, 21.321], [-6.752, 10.156, 21.181], [0.606, 5.36, 19.49], [-1.506, 4.455, 21.247], [-9.286, 5.613, 22.032], [-1.312, 1.496, 20.551], [-2.634, 2.75, 21.266], [-11.299, 5.997, 21.351], [0.116, 5.693, 21.402], [0.612, 5.204, 23.69], [0.031, 2.902, 23.443], [-1.181, 7.042, 23.27], [-1.673, 4.614, 23.202], [-2.209, 2.358, 23.717], [2.868, 5.791, 23.499], [-3.434, 6.39, 23.484], [-3.944, 4.108, 23.525], [1.219, 7.524, 23.248], [-5.07, 8.094, 23.421], [-5.642, 5.812, 23.457], [-6.19, 3.516, 23.443], [-6.786, 9.866, 23.082], [-7.305, 7.58, 23.48], [-7.89, 5.244, 23.296], [-2.821, 8.697, 23.497], [-9.048, 9.303, 23.485], [-9.603, 6.983, 23.37], [-4.492, 10.408, 23.472], [-11.908, 6.438, 23.697], [0.158, 6.581, 25.416], [-0.415, 4.214, 25.432], [-1.506, 8.26, 25.387], [-2.055, 5.951, 25.314], [-2.672, 3.689, 25.48], [2.421, 7.084, 25.445], [-3.775, 7.7, 25.417], [-4.351, 5.394, 25.44], [-4.908, 3.057, 25.369], [-5.489, 9.425, 25.33], [-6.039, 7.123, 25.408], [-6.62, 4.805, 25.352], [-7.185, 11.12, 25.438], [-7.73, 8.84, 25.396], [-8.293, 6.53, 25.402], [-3.2, 9.991, 25.438], [1.912, 4.773, 25.485], [-9.999, 8.252, 25.362], [-10.548, 5.939, 25.468], [-0.929, 1.928, 25.539], [0.573, 5.206, 27.402], [0.007, 2.895, 27.402], [-1.126, 6.938, 27.402], [-1.693, 4.628, 27.402], [-2.259, 2.318, 27.402], [2.839, 5.783, 27.402], [-3.392, 6.361, 27.402], [-3.959, 4.05, 27.402], [1.14, 7.516, 27.402], [-5.092, 8.093, 27.402], [-5.658, 5.783, 27.402], [-6.224, 3.473, 27.402], [-6.791, 9.826, 27.402], [-7.357, 7.516, 27.402], [-7.924, 5.206, 27.402], [-2.826, 8.671, 27.402], [-9.057, 9.249, 27.402], [-9.623, 6.938, 27.402], [-4.525, 10.404, 27.402], [-11.889, 6.361, 27.402], [0.195, 6.553, 29.405], [-0.371, 4.243, 29.405], [-1.504, 8.286, 29.405], [-2.07, 5.976, 29.405], [-2.637, 3.665, 29.405], [2.461, 7.131, 29.405], [-3.77, 7.708, 29.405], [-4.336, 5.398, 29.405], [-4.903, 3.088, 29.405], [-5.469, 9.441, 29.405], [-6.036, 7.131, 29.405], [-6.602, 4.821, 29.405], [-7.168, 11.174, 29.405], [-7.735, 8.864, 29.405], [-8.301, 6.553, 29.405], [-3.203, 10.019, 29.405], [1.895, 4.821, 29.405], [-10.001, 8.286, 29.405], [-10.567, 5.976, 29.405], [-0.938, 1.933, 29.405]]}, "structure_relaxed_by_DFT": {"cell_angstrom": [[5.665, 5.776, 0.0], [-11.329, 5.776, 0.0], [0.0, 0.0, 34.905]], "elements": ["Sc", "Sc", "Sc", "O", "O", "O", "O", "O", "O", "La", "La", "La", "La", "La", "La", "O", "O", "O", "O", "O", "O", "O", "O", "O", "O", "O", "O", "Sc", "Sc", "Sc", "Sc", "Sc", "Sc", "O", "O", "O", "O", "O", "O", "La", "La", "La", "La", "La", "La", "O", "O", "O", "O", "O", "O", "O", "O", "O", "O", "O", "O", "Sc", "Sc", "Sc", "Sc", "Sc", "Sc", "O", "O", "O", "O", "O", "O", "La", "La", "La", "La", "La", "La", "O", "O", "O", "O", "O", "O", "O", "O", "O", "O", "O", "O", "Sc", "Sc", "Sc", "Sc", "Sc", "Sc", "O", "O", "O", "O", "O", "O", "La", "La", "La", "La", "La", "La", "O", "O", "O", "O", "O", "O", "O", "O", "O", "O", "O", "O", "Sc", "Sc", "Sc", "Co", "Co", "Co", "Co", "Co", "Co", "Co", "Co", "Co", "Co", "Co", "Co", "Co", "Co", "Co", "Co", "Co", "Co", "Co", "Co", "Co", "Co", "Co", "Co", "Co", "Co", "Co", "Co", "Co", "Co", "Co", "Co", "Co", "Co", "Co", "Co", "Co", "Co", "Co", "Co", "Co", "Co", "Co", "Co", "Co", "Co", "Co", "Co", "Co", "Co", "Co", "Co", "Co", "Co", "Co", "Co", "Co", "Co", "Co", "Co", "Co", "Co", "Co", "Co", "Co", "Co", "Co", "Co", "Co", "Co", "Co", "Co", "Co", "Co", "Co", "Co", "Co", "Co", "Co", "Co"], "positions_angstrom": [[-2.924, 8.755, 5.5], [2.74, 2.979, 5.5], [-2.924, 2.979, 5.5], [-4.271, 7.543, 5.837], [1.393, 1.767, 5.837], [1.393, 7.543, 5.837], [-3.883, 10.283, 5.894], [1.782, 4.508, 5.894], [-3.883, 4.508, 5.894], [-2.969, 6.034, 7.429], [-8.633, 6.034, 7.429], [2.696, 6.034, 7.429], [-5.485, 9.017, 7.424], [0.179, 3.242, 7.424], [-5.485, 3.242, 7.424], [-2.118, 8.45, 7.278], [-7.783, 8.45, 7.278], [-2.118, 2.675, 7.278], [-6.37, 5.476, 7.501], [4.959, 5.476, 7.501], [-0.705, 5.476, 7.501], [-4.006, 10.343, 9.017], [1.659, 4.567, 9.017], [-4.006, 4.567, 9.017], [-4.473, 7.485, 8.992], [1.191, 1.709, 8.992], [1.191, 7.485, 8.992], [-2.798, 8.665, 9.463], [-8.462, 8.665, 9.463], [-2.798, 2.889, 9.463], [-5.719, 5.791, 9.402], [5.61, 5.791, 9.402], [-0.055, 5.791, 9.402], [-1.674, 6.984, 9.883], [-7.339, 6.984, 9.883], [-1.674, 1.208, 9.883], [-6.839, 4.072, 9.923], [-6.839, 9.847, 9.923], [-1.174, 4.072, 9.923], [-8.449, 5.53, 11.47], [2.88, 5.53, 11.47], [-2.785, 5.53, 11.47], [-0.055, 8.411, 11.471], [-5.719, 8.411, 11.471], [-0.055, 2.636, 11.471], [-3.376, 8.834, 11.447], [2.289, 3.058, 11.447], [-3.376, 3.058, 11.447], [-5.114, 5.961, 11.461], [-10.779, 5.961, 11.461], [0.55, 5.961, 11.461], [-6.822, 4.068, 13.063], [-6.822, 9.844, 13.063], [-1.158, 4.068, 13.063], [-1.675, 6.956, 13.063], [-7.339, 6.956, 13.063], [-1.675, 1.18, 13.063], [-5.665, 5.776, 13.481], [0.0, 0.0, 13.481], [0.0, 5.776, 13.481], [-2.832, 8.664, 13.481], [2.832, 2.888, 13.481], [-2.832, 2.888, 13.481], [-4.484, 7.463, 13.931], [1.173, 1.696, 13.912], [1.157, 7.485, 13.904], [-3.996, 10.349, 13.9], [1.661, 4.581, 13.918], [-3.991, 4.596, 13.888], [-2.922, 6.02, 15.49], [-8.53, 6.023, 15.472], [2.807, 6.027, 15.51], [-5.561, 8.928, 15.492], [0.019, 3.16, 15.456], [-5.579, 3.127, 15.498], [-2.259, 8.468, 15.543], [-7.884, 8.474, 15.478], [-2.382, 2.705, 15.508], [-6.224, 5.559, 15.518], [5.139, 5.599, 15.495], [-0.54, 5.69, 15.509], [-3.954, 10.375, 17.062], [1.71, 4.6, 17.078], [-4.062, 4.571, 17.021], [-4.495, 7.459, 17.122], [1.132, 1.783, 17.073], [1.073, 7.535, 17.384], [-2.853, 8.658, 17.561], [-8.422, 8.637, 17.47], [-2.845, 2.965, 17.547], [-5.667, 5.784, 17.553], [0.048, 0.027, 17.475], [-0.043, 5.762, 17.502], [-1.681, 6.938, 18.144], [-7.407, 6.878, 17.911], [-1.728, 1.118, 17.818], [-6.841, 4.066, 18.102], [-6.726, 9.832, 17.925], [-1.086, 3.976, 17.667], [-8.33, 5.42, 19.61], [2.965, 5.427, 19.447], [-2.975, 5.921, 19.911], [-0.003, 8.385, 19.539], [-5.756, 8.438, 19.612], [0.182, 2.845, 19.247], [-3.493, 8.892, 19.542], [2.448, 3.073, 19.463], [-3.431, 3.445, 19.56], [-5.289, 6.103, 19.615], [-10.518, 6.052, 19.438], [-1.255, 7.124, 21.193], [1.516, 7.149, 21.305], [-6.685, 10.119, 21.085], [0.569, 5.386, 19.467], [-1.454, 4.363, 21.229], [-9.308, 5.611, 21.994], [-1.296, 1.461, 20.6], [-2.635, 2.7, 21.274], [-11.255, 5.967, 21.298], [0.092, 5.679, 21.37], [0.578, 5.208, 23.82], [0.018, 2.914, 23.598], [-1.201, 7.041, 23.29], [-1.723, 4.602, 23.222], [-2.229, 2.348, 23.866], [2.851, 5.805, 23.626], [-3.422, 6.378, 23.636], [-3.963, 4.082, 23.665], [1.176, 7.532, 23.294], [-5.095, 8.137, 23.622], [-5.685, 5.821, 23.552], [-6.215, 3.517, 23.64], [-6.821, 9.848, 22.983], [-7.331, 7.602, 23.641], [-7.917, 5.222, 23.357], [-2.852, 8.69, 23.643], [-9.051, 9.292, 23.64], [-9.597, 7.002, 23.404], [-4.547, 10.45, 23.618], [-11.928, 6.438, 23.812], [0.106, 6.567, 25.578], [-0.471, 4.191, 25.616], [-1.552, 8.229, 25.576], [-2.105, 5.926, 25.505], [-2.698, 3.662, 25.673], [2.36, 7.069, 25.628], [-3.82, 7.672, 25.648], [-4.396, 5.369, 25.628], [-4.943, 3.038, 25.61], [-5.545, 9.413, 25.564], [-6.081, 7.078, 25.636], [-6.662, 4.783, 25.58], [-7.231, 11.08, 25.595], [-7.779, 8.817, 25.609], [-8.348, 6.502, 25.515], [-3.244, 9.982, 25.582], [1.831, 4.756, 25.719], [-10.054, 8.218, 25.589], [-10.596, 5.925, 25.643], [-0.992, 1.876, 25.758], [0.552, 5.234, 27.711], [-0.014, 2.924, 27.711], [-1.147, 6.967, 27.711], [-1.714, 4.657, 27.711], [-2.28, 2.346, 27.711], [2.818, 5.812, 27.711], [-3.413, 6.389, 27.711], [-3.98, 4.079, 27.711], [1.118, 7.545, 27.711], [-5.113, 8.122, 27.711], [-5.679, 5.812, 27.711], [-6.246, 3.502, 27.711], [-6.812, 9.855, 27.711], [-7.378, 7.545, 27.711], [-7.945, 5.234, 27.711], [-2.847, 8.7, 27.711], [-9.078, 9.277, 27.711], [-9.644, 6.967, 27.711], [-4.546, 10.432, 27.711], [-11.91, 6.389, 27.711], [0.174, 6.582, 29.715], [-0.392, 4.272, 29.715], [-1.525, 8.315, 29.715], [-2.092, 6.004, 29.715], [-2.658, 3.694, 29.715], [2.44, 7.16, 29.715], [-3.791, 7.737, 29.715], [-4.357, 5.427, 29.715], [-4.924, 3.117, 29.715], [-5.49, 9.47, 29.715], [-6.057, 7.16, 29.715], [-6.623, 4.849, 29.715], [-7.19, 11.203, 29.715], [-7.756, 8.892, 29.715], [-8.322, 6.582, 29.715], [-3.224, 10.047, 29.715], [1.874, 4.849, 29.715], [-10.022, 8.315, 29.715], [-10.588, 6.004, 29.715], [-0.959, 1.961, 29.715]]}, "notes_on_the_results": {"warnings": ["The ceramic's top, from which the height is taken, is at its highest O, and 0.27 Å above the bare face's. Of the atoms in its outer 1 Å, 3 of 6 O have risen by 0.11 to 0.37 Å, 3 of 6 O have sunk by 0.16 to 0.52 Å and 1 of 3 Sc has sunk by 0.16 Å. The rest have kept their heights within 0.1 Å.", "The lowest reconstruction that was found lies 0.06 J/m² below the bare slab to which the work to part is counted, but doesn't fit this cell. So the work may be up to that much too high. The searches were short, so there may be lower ones.", "To fit the cell, the film's area is reduced by over 5%. The metal's surface energy is that strained film's. The comparison with measurements used unstrained ones, so it doesn't test this one.", "The work to part, the contact angle and any cap on the work of adhesion are the strained film's too. A thick film or a drop would shed the strain, and its values would need a less strained cell."]}, "run_times": ["search of a film's placings with PET-MAD (200 atoms): 513 s on 16 vCPUs (AMD EPYC).", "r²SCAN+rVV10 relaxation of a slab (200 atoms): 2,769 s on 60 vCPUs (Intel Xeon).", "r²SCAN+rVV10 relaxation of a slab, 5 runs (80 to 120 atoms): 86 to 4,322 s each on 16 vCPUs (AMD EPYC).", "r²SCAN+rVV10 single point of a bare slab, 2 runs (120 atoms): 117 to 155 s each on 16 vCPUs (Intel Xeon).", "r²SCAN+rVV10 single point of a bare film, with spin, in the DFT code, 2 runs (80 atoms): 110 to 357 s each on 16 vCPUs (AMD EPYC, Intel Xeon).", "r²SCAN+rVV10 single point of a joined cell, with spin, in the DFT code, 2 runs (200 atoms): 269 to 439 s each on 32 vCPUs (AMD EPYC, Intel Xeon).", "r²SCAN+rVV10 single point of a crystal (20 atoms): 7 s on 16 vCPUs (AMD EPYC).", "HSE06 single point of a crystal (20 atoms): 34 s on 16 vCPUs (Intel Xeon).", "search of a film's placings with PET-MAD (200 atoms): 472 s on 16 vCPUs (AMD EPYC).", "relaxation, with no result as it ran out of memory: 2,867 s on 32 vCPUs (Intel Xeon).", "r²SCAN+rVV10 relaxation of a joined cell, with spin, in the DFT code (200 atoms): 3,874 s on 60 vCPUs (Intel Xeon).", "r²SCAN+rVV10 relaxation of a bare slab, 2 runs (120 atoms): 218 to 634 s each on 16 vCPUs (Intel Xeon).", "r²SCAN+rVV10 relaxation of a bare film, with spin, in the DFT code, 3 runs (80 atoms): 544 to 4,888 s each on 16 vCPUs (AMD EPYC, Intel Xeon).", "r²SCAN+rVV10 relaxation of a metal's crystal and slab, 4 runs (8 atoms): 41 to 140 s each on 16 vCPUs (AMD EPYC, Intel Xeon)."]}